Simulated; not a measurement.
{"formula": "Y2Fe3Ge4", "space_group": "Cmce", "property": "electric field gradients and quadrupole couplings", "method": {"name": "r²SCAN", "program": "dft", "known_error": "In our tests on 74 crystals, none a known magnet or with a U, 83 quadrupole couplings lay typically 10% from the measured ones, but small ones can be far off, and in four salts with nearly degenerate d orbitals Fe's Mössbauer splittings were mostly 1.6 to 3 times too large."}, "notes": ["The gradients are for atoms at rest. Vzz is the tensor's principal value of largest size. A coupling is the size of eQVzz/h, for the isotope's tabulated quadrupole moment Q (Stone, IAEA, INDC(NDS)-0833, 2021). A site's number counts its element's sites in the structure's order.", "The gradients are those of the magnetic state, whose order, uneven filling of the orbitals or slight distortion can give a site a gradient or an asymmetry that the structure's symmetry forbids. Where it makes a site's atoms differ, the largest is given. An NQR line leaves out the hyperfine field of that order, which would split it.", "The remaining notes are on the crystal's structure and ground state.", "r²SCAN puts the magnetic metals Cr, Fe and Co too low in energy beside many of their compounds, so one that has been made can seem unstable, most of all where that element is among its competing phases.", "r²SCAN can give a metal moments that are too large, or that the real one lacks, and can choose the wrong order."], "caution": "Some of these results are doubtful; see the notes after them.", "structure": {"cell": {"a": 5.504, "b": 15.009, "c": 7.394}, "sites": [["Y", "8f", 0, 0.111, 0.4098], ["Fe", "4a", 0, 0, 0], ["Fe", "8e", 0.25, 0.2835, 0.25], ["Ge", "8e", 0.25, 0.448, 0.25], ["Ge", "8f", 0, 0.1875, 0.0388]], "relaxed_in": "r²SCAN", "starting_structure": "a calculated one from the Alexandria database"}, "values": {"sites": {"Y": {"Vzz_1e21_V_per_m2": -2.34, "asymmetry": 0.87}, "Fe1": {"Vzz_1e21_V_per_m2": 5.96, "asymmetry": 0.01}, "Fe2": {"Vzz_1e21_V_per_m2": 3.75, "asymmetry": 0.3}, "Ge1": {"Vzz_1e21_V_per_m2": 12.2, "asymmetry": 0.47, "Vzz_axis": "at 60° to its shortest bond (to Fe)", "isotope": "73Ge", "quadrupole_coupling_size_MHz": 57.7, "highest_NQR_line_MHz": 9.45}, "Ge2": {"Vzz_1e21_V_per_m2": 4.33, "asymmetry": 0.29, "Vzz_axis": "at 39° to its shortest bond (to Fe)", "isotope": "73Ge", "quadrupole_coupling_size_MHz": 20.5, "highest_NQR_line_MHz": 3.4}}}, "ground_state": {"method": "r²SCAN", "program": "dft", "energy_above_hull_meV_per_atom": 117, "magnetic_order": "antiferromagnetic"}, "notes_on_the_results": {"notes": ["By Löwdin's projections, Ge1's p orbital along the axis of Vzz holds 0.85 electrons, and the two across it 1.11 each on average; Ge2's p orbital along the axis of Vzz holds 1.03 electrons, and the two across it 1.09 each on average. These counts move charge from anions to cations, so they compare only between sites with like neighbours, and to about 0.03 electron. In our tests such counts followed large changes of a gradient, but not always those of about 10%.", "At Y, Fe1 and Fe2, a coarser mesh of k-points may change the gradient by up to a quarter, or by 0.04 × 10²¹ V/m² where it is small.", "Where the asymmetry is near 1, Vzz's sign and axis say little."]}, "run_times": {"this_property": ["r²SCAN single point with electric field gradients, 2 runs (36 atoms, spin-polarised): 3.3 min (80 k-points) and 10 min (180 k-points) on 16 vCPUs (Intel Xeon).", "r²SCAN single point (36 atoms, 160 k-points, spin-polarised): 8.4 min on 16 vCPUs (Intel Xeon).", "Together these used 5.9 vCPU-hours."]}}